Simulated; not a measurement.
{"formula": "SmIrGe2", "space_group": "Immm", "property": "Mössbauer parameters", "of": {"nucleus": "193Ir"}, "method": {"name": "r²SCAN", "program": "our DFT code", "known_error": "These runs use's own PAW data, which differ from the ground state's."}, "notes": ["Spin–orbit coupling is left out, which can move the gradients at and beside Ir. In our tests it moved some heavy elements' by next to nothing, and Bi's in Bi₂Se₃ by over half.", "The remaining notes are on the crystal's structure and ground state.", "Sm is calculated as trivalent, with its 4f electrons held in the core, so their moment and levels are left out. Its PAW file is pslibrary's, regenerated with an added f projector that was set by agreement with VASP.", "The ground state's values with spin–orbit coupling are our DFT code's without it, plus the changes that VASP finds in r²SCAN, since our DFT code can't add it with our PAW files that hold 4f electrons in the core."], "caution": "The crystal's structure or ground state is in some doubt; see the notes after the results.", "structure": {"cell": {"a": 4.328, "b": 8.9, "c": 16.144}, "sites": [["Sm", "4g", 0, 0.2404, 0], ["Sm", "4i", 0, 0, 0.2065], ["Ir", "8l", 0, 0.2476, 0.3542], ["Ge", "4i", 0, 0, 0.4221], ["Ge", "4j", 0.5, 0, 0.077], ["Ge", "8l", 0, 0.3449, 0.1999]], "relaxed_in": "r²SCAN", "starting_structure": "a calculated one from the Materials Project"}, "values": {"sites": {"Ir": {"isomer_shift_mm_per_s": 0.14, "quadrupole_splitting_mm_per_s": -2.72, "Vzz_1e21_V_per_m2": -16.0, "asymmetry": 0.8, "Vzz_axis": "towards a neighbouring Ge"}}}, "ground_state": {"method": "r²SCAN", "program": "our DFT code", "energy_above_hull_meV_per_atom": 0, "magnetic_order_without_4f_moments": "none"}, "notes_on_the_results": {"notes": ["The parameters are for atoms at rest. Velocities are for the γ ray of 73 keV. The splitting has the sign of eQVzz, for the ground level's tabulated quadrupole moment Q of +751 mb (Stone, IAEA, INDC(NDS)-0833, 2021).", "By Löwdin's projections in our DFT code, Ir's d orbitals hold 8.08 electrons, and dxy + dx²−y² − (dxz + dyz)/2 − dz² is −0.02, with z along the axis of Vzz. These counts move charge from anions to cations, so they compare only between sites with like neighbours, and to about 0.03 electron. A positive imbalance makes Vzz more positive, but uneven p orbitals, which aren't counted, often outweigh it.", "The isomer shift is against Ir metal, from the density at the nucleus by a straight line that is fitted to the measured shifts of 7 sites. So few sites make the known error itself unsure, and five of them are complex ions, which we calculated in salts of our own choice. Any hyperfine field from the 4f moments of Sm is left out.", "The remaining notes are on the crystal's structure and ground state.", "Learned potentials relaxed some other structures of this formula and put them higher, and DFT didn't calculate them, so one may still be lower."]}, "run_times": {"this_property": ["Our DFT code, r²SCAN single point with electric field gradients (16 atoms, 648 k-points): 2.8 min on 4 vCPUs (Intel Xeon).", "Our DFT code, r²SCAN single point with electric field gradients on a coarser k-mesh as a check (16 atoms, 288 k-points): 2.1 min on 4 vCPUs (Intel Xeon).", "Our DFT code, r²SCAN single point (16 atoms, 288 k-points): 24 s on 16 vCPUs (AMD EPYC).", "Together these used 26 vCPU-minutes."]}}